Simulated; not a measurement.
{"formula": "Sr4Se3S", "space_group": "R-3m", "property": "point defect", "of": {"defect": "Se on S's site"}, "method": {"name": "HSE06 supercell at one k-point, with the atoms held where r²SCAN+rVV10 left them after a search in PBEsol, and corrected for its size", "program": "VASP 6.6.1, with our DFT code for the band gap and the permittivities, and pydefect 0.10.1 for the correction"}, "notes": ["Charges from +2 to −2 were calculated, in a supercell of 56 atoms whose images lie 11.6 Å apart. There, at one mean-value k-point, away from Γ, VASP relaxed 16 defect structures with PBEsol, and then, with r²SCAN+rVV10, the best at each charge that the defect held. A relaxation stops, often at its first step in the second functional, once it is predicted to gain under 4 meV more in the first or 8 meV in the second, and that gain is counted. One that runs out of steps may have up to 50 meV left. The size correction (after Kumagai and Oba) uses a static permittivity of 10.2.", "VASP then ran HSE06 on one of the defect's structures and on the perfect cell, with the atoms held. Those are the states that were stable in r²SCAN or might become so, and the hybrid hasn't tested any other charge. The valence-band top is the perfect cell's highest level, moved by r²SCAN's step from its k-point to the true top, and the gap of 3.1 eV is HSE06's by our DFT code.", "An electron that might trap itself beside it wasn't sought. Only the nearest neighbours are listed, so longer bonds may be left out.", "The remaining notes are on the crystal's structure and ground state.", "The gap in r²SCAN+rVV10 is typically 20 to 30% too narrow, by our tests."], "caution": "Some of these results are doubtful; see the notes after them.", "values": {"host_band_gap_eV": 3.09, "stable_charges": [0], "transition_levels": []}, "structure": {"cell": {"a": 4.373, "c": 42.869}, "sites": [["Sr", "6c", 0, 0, 0.127], ["Sr", "6c", 0, 0, 0.3757], ["Se", "3a", 0, 0, 0], ["Se", "6c", 0, 0, 0.2486], ["S", "3b", 0, 0, 0.5]], "relaxed_in": "r²SCAN+rVV10", "starting_structure": "a calculated one from the Materials Project"}, "ground_state": {"method": "r²SCAN+rVV10", "program": "our DFT code", "energy_above_hull_meV_per_atom": 4, "magnetic_order": "none"}, "notes_on_the_results": {"notes": ["The defect is neutral at every Fermi level, with no level found in the gap. No positive state was found to be stable in the gap. No negative state was found to be stable in the gap.", "Counting from the valence-band top, the study from r²SCAN+rVV10's energies, in the same gap, has no level in the gap.", "At a charge of 0, it has 6 Sr at 3.09 Å, where S had 6 Sr at 3.04 Å.", "HSE06 often makes so wide a gap too narrow, by a few tenths of an eV or, in the widest, by over 2 eV, so levels may lie further from one edge or both than is given, and one just inside the true gap may be missed."], "on_the_method": {"known_error": "This sort of defect wasn't checked systematically, but donors' levels deeper than 0.1 eV were 0.3 eV from measured ones on average, and anion vacancies' 0.5 eV."}}, "run_times": {"this_property": ["Our DFT code, r²SCAN single point, 2 runs (8 atoms): 5 s (49 k-points) and 12 s (196 k-points) on 4 vCPUs (AMD EPYC).", "Our DFT code, r²SCAN single point with band energies, 2 runs (8 atoms, 49 k-points): 9 s (bands at 9 k-points) and 11 s (bands at 41 k-points) on 4 vCPUs (AMD EPYC).", "Our DFT code, HSE06 single point with band energies (8 atoms, 49 k-points, bands at 1 k-point): 26 s on 16 vCPUs (AMD EPYC).", "Our DFT code, r²SCAN single point with band energies (8 atoms, 100 k-points, bands at 4 k-points): 16 s on 4 vCPUs (Intel Xeon).", "Our DFT code, r²SCAN DFPT Γ-point phonons, permittivity and Born charges with their ground state (8 atoms, 49 k-points, further k-points of its own for the field's response): 14 s on 16 vCPUs (AMD EPYC).", "pydefect, finite-size charge corrections, 16 runs: 2 to 4 s each on 4 vCPUs, summing to 42 s.", "Its runs, timed or not, include those on the perfect crystal, and the semilocal search for the defect's structures."]}}